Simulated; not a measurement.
{"formula": "TaNb14Mo", "space_group": "P4/mmm", "property": "Bader charges", "method": {"name": "r²SCAN, with Bader's analysis of the density", "program": "our DFT code", "known_error": "In our tests on over 100 crystals, our DFT code's and VASP's mean charges of an element differed by 0.01 e in the median, and by about 0.3 e at most, in perchlorates, where our DFT code's match a calculation with all the electrons."}, "notes": ["Sites are numbered by element in the order of the structure's list, and are given only where an element's atoms differ by 0.05 e or more.", "A Bader charge is not an oxidation state: in a salt it's usually smaller, and in an alloy it also counts how the atoms share the space.", "Our own script averages the atoms' charges, and gives any maximum of the density on a bond between two like atoms of a non-metal or metalloid to those atoms.", "Electrons between the atoms, as in an electride, count as an atom's unless the density has a maximum there.", "The values leave out spin–orbit coupling."], "values": {"mean_charges_e": {"Ta": -0.21, "Nb": 0.07, "Mo": -0.73}, "charges_of_unlike_sites_e": {"Nb1": 0.03, "Nb2": 0.03, "Nb3": 0.0, "Nb4": 0.09, "Nb5": 0.09}, "mean_basin_volumes_Å3": {"Ta": 19.4, "Nb": 17.6, "Mo": 19.6}}, "structure": {"cell": {"a": 6.588, "c": 6.582}, "sites": [["Ta", "1a", 0, 0, 0], ["Nb", "1b", 0, 0, 0.5], ["Nb", "1d", 0.5, 0.5, 0.5], ["Nb", "2e", 0, 0.5, 0.5], ["Nb", "2f", 0, 0.5, 0], ["Nb", "8r", 0.253, 0.253, 0.2474], ["Mo", "1c", 0.5, 0.5, 0]], "relaxed_in": "r²SCAN", "starting_structure": "a calculated one from the Alexandria database"}, "ground_state": {"method": "r²SCAN", "program": "our DFT code", "energy_above_hull_meV_per_atom": 12, "magnetic_order": "none"}, "run_times": {"this_property": ["Our DFT code, r²SCAN single point with Bader charges (16 atoms, 686 k-points): 27 s on 16 vCPUs (AMD EPYC)."]}}